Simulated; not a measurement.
{"guest": "Si", "face": "Al(111)", "about": "Si in place of Al, from the face inwards. That bears on whether it gathers at the face of a growing film of Al, or is buried in it.", "method": "Plane-wave PAW DFT in VASP 6.6.1, with its usual datasets at 450 eV. rev-vdW-DF2 made the structures, from the proposals of the learned potential PET-MAD. RPBE, BEEF-vdW and r²SCAN+rVV10 are single points on those, with all lengths scaled to each one's own lattice. The face is an ideal one, in a small cell with no other defect, and energies are electronic unless they say otherwise. The slab is Al42, 11.7 Å thick with its lowest 14 atoms held, in a cell of 0.49 nm² by 25.2 Å. Its k-mesh is 3×3 for structures and 7×7 for energies, which are extrapolated from a Gaussian smearing of 0.2 eV, and have a dipole correction. The slab's runs have no spin, and each state was tested for a magnet from one start in rev-vdW-DF2. Against rev-vdW-DF2's, lengths are +0.6% in RPBE, -0.4% in BEEF-vdW, -1.3% in r²SCAN+rVV10. The guest is counted from solid Si, and the atom that it replaces from solid Al.", "search": "One Al atom was replaced in each of 3 of its planes. At each site, PET-MAD relaxed 32 starts up to 1.5 Å off the site, and DFT the lowest one or two that stayed within 2.4 Å of it and left the other atoms on theirs. Any structure in which whole planes of the film had slid was set aside, even if lower, since these values are for the unfaulted film. The guest may be lower between the atoms, on top of the face, or where a neighbour has filled the site, none of which is sought here, and nor is any barrier.", "known_errors": ["Our check against measurements, mostly quoted ones, had only lone atoms in pure metals, with no halogen and only two on a lattice site. It added the interstitials' zero-point energies. For the deepest H's energy against the enthalpy of solution in the bulk, in 14 cases (H), rev-vdW-DF2 was off by a mean 0.11 eV (24% of their mean size), and by 21% in the changes between them, which met our mark. The first figure is 42% in RPBE, 52% in BEEF-vdW and 23% in r²SCAN+rVV10. For the face's state against the deepest, beside the enthalpy of segregation, in 15 cases (C, S, Si and H), rev-vdW-DF2 was off by a mean 0.29 eV (23% of their mean size), and by 56% in the changes between them, which missed our mark. The first figure is 25% in RPBE, 25% in BEEF-vdW and 30% in r²SCAN+rVV10. Those on a lattice site were off by 0.70 eV (50%) and 0.75 eV (79%), against measurements that we had marked beforehand as weak.", "In random samples, the differences between a case's states and tops moved by a mean 0.01 eV (1% of their mean size) and at most 0.10 eV, in 174 cases, with two more k-points each way in rev-vdW-DF2. Lone atoms' formation energies then moved by a mean 0.01 eV (1% of their mean size) and at most 0.14 eV, in 171 cases. The Bader charges' grid wasn't tested.", "Our DFT code, a second code with its own datasets, differed on the energies between states and tops by a mean 0.02 eV (1% of their mean size) and at most 0.14 eV, in 122 cases, and in r²SCAN+rVV10 by a mean 0.02 eV (1% of their mean size) and at most 0.15 eV, in 122 cases. It didn't repeat the formation energies.", "On lattice sites, a larger slab moved those differences in rev-vdW-DF2 by a mean 0.11 eV (13% of their mean size) and at most 0.53 eV, in 18 cases, and the formation energies by a mean 0.09 eV (5% of their mean size) and at most 0.59 eV, in 20 cases.", "Between the atoms, a larger slab moved those differences in rev-vdW-DF2 by a mean 0.08 eV (4% of their mean size) and at most 0.37 eV, in 9 cases, and the formation energies by a mean 0.05 eV (4% of their mean size) and at most 0.20 eV, in 9 cases.", "With three times the starts, on the same potential, 1 of 119 states and 1 of 15 tops were new or over 0.05 eV lower."], "sites": [{"site_under_the_outermost_atoms_Å": 0.0, "the_guest_lies": "in the site", "formation_energy_eV": {"rev-vdW-DF2": 0.39, "RPBE": 0.38, "BEEF-vdW": 0.41, "r²SCAN+rVV10": 0.46, "range": "0.08 eV, 20% of their mean size", "signs": "agree"}, "energy_over_that_at_4.7_Å_eV": {"rev-vdW-DF2": -0.07, "RPBE": -0.1, "BEEF-vdW": -0.09, "r²SCAN+rVV10": -0.09, "range": "0.03 eV, of values near zero", "signs": "agree"}, "in_rev-vdW-DF2": {"move_off_the_site_Å": 0.22, "height_over_the_clean_face's_outermost_atoms_Å": -0.22, "nearest_neighbours_Å": {"Al": [2.74, 2.74, 2.74, 2.84, 2.84, 2.84, 2.85, 2.85, 2.86]}, "bader_charge_e": -1.18, "largest_move_of_a_film_atom_Å": 0.04, "it_and_its_neighbours_Å": "Si 0.00 0.00 -0.22; Al 0.54 -1.56 -2.40; Al 1.08 1.25 -2.40; Al -1.63 0.31 -2.40; Al 2.67 0.94 -0.03; Al -0.53 -2.79 -0.03; Al -2.15 1.85 -0.03; Al 0.53 2.80 -0.03; Al 2.15 -1.87 -0.03; Al -2.70 -0.93 -0.03"}}, {"site_under_the_outermost_atoms_Å": 2.4, "the_guest_lies": "in the site", "formation_energy_eV": {"rev-vdW-DF2": 0.42, "RPBE": 0.44, "BEEF-vdW": 0.46, "r²SCAN+rVV10": 0.52, "range": "0.10 eV, 22% of their mean size", "signs": "agree"}, "energy_over_that_at_4.7_Å_eV": {"rev-vdW-DF2": -0.05, "RPBE": -0.05, "BEEF-vdW": -0.04, "r²SCAN+rVV10": -0.03, "range": "0.02 eV, of values near zero", "signs": "too near zero to tell"}, "in_rev-vdW-DF2": {"move_off_the_site_Å": 0.07, "height_over_the_clean_face's_outermost_atoms_Å": -2.46, "nearest_neighbours_Å": {"Al": [2.77, 2.77, 2.78, 2.84, 2.84, 2.84, 2.84, 2.84, 2.84, 2.88, 2.88, 2.89]}, "bader_charge_e": -1.28, "largest_move_of_a_film_atom_Å": 0.08, "it_and_its_neighbours_Å": "Si 0.00 0.00 -2.46; Al 0.54 -1.54 -4.70; Al -1.61 0.30 -4.70; Al 1.07 1.24 -4.70; Al 0.53 2.79 -2.40; Al -2.15 1.86 -2.41; Al 2.15 -1.85 -2.40; Al -0.53 -2.79 -2.41; Al -2.68 -0.93 -2.40; Al 2.68 0.93 -2.41; Al 1.61 -0.29 -0.08; Al -1.06 -1.24 -0.08; Al -0.55 1.55 -0.08"}}, {"site_under_the_outermost_atoms_Å": 4.7, "the_guest_lies": "in the site", "formation_energy_eV": {"rev-vdW-DF2": 0.46, "RPBE": 0.48, "BEEF-vdW": 0.5, "r²SCAN+rVV10": 0.55, "range": "0.09 eV, 18% of their mean size", "signs": "agree"}, "in_rev-vdW-DF2": {"move_off_the_site_Å": 0.08, "height_over_the_clean_face's_outermost_atoms_Å": -4.62, "nearest_neighbours_Å": {"Al": [2.74, 2.74, 2.74, 2.84, 2.84, 2.84, 2.84, 2.85, 2.85, 2.96, 2.96, 2.97]}, "bader_charge_e": -1.29, "largest_move_of_a_film_atom_Å": 0.05, "it_and_its_neighbours_Å": "Si 0.00 0.00 -4.62; Al -1.07 -1.25 -2.43; Al -0.55 1.55 -2.43; Al 1.62 -0.30 -2.43; Al 2.15 -1.86 -4.73; Al 0.53 2.79 -4.73; Al 2.68 0.93 -4.74; Al -2.69 -0.93 -4.73; Al -0.54 -2.80 -4.74; Al -2.15 1.86 -4.73; Al 0.54 -1.54 -7.09; Al -1.61 0.31 -7.09; Al 1.07 1.25 -7.10"}}], "run_times": ["rev-vdW-DF2 single points on a crystal at several volumes in VASP, 2 runs (1 to 2 atoms): 364 to 395 s each on 16 vCPUs (AMD EPYC).", "RPBE single points on a crystal at several volumes in VASP, 2 runs (1 to 2 atoms): 19 to 23 s each on 16 vCPUs (AMD EPYC).", "BEEF-vdW single points on a crystal at several volumes in VASP, 2 runs (1 to 2 atoms): 347 to 395 s each on 16 vCPUs (AMD EPYC).", "r²SCAN+rVV10 single points on a crystal at several volumes in VASP, 2 runs (1 to 2 atoms): 100 to 367 s each on 16 vCPUs (AMD EPYC).", "a search with the learned potential PET-MAD, 4 runs (42 atoms): 40 to 63 s each on 16 vCPUs (AMD EPYC).", "rev-vdW-DF2 relaxation of a slab in VASP, with the learned potential PET-MAD choosing the steps, 5 runs (42 atoms): 211 to 454 s each on 16 vCPUs (AMD EPYC).", "rev-vdW-DF2 single point on a slab in VASP, with Bader's charges by critic2, 4 runs (42 atoms): 272 to 492 s each on 16 vCPUs (AMD EPYC).", "RPBE, BEEF-vdW and r²SCAN+rVV10 single points on a slab in VASP, 4 runs (42 atoms): 1,180 to 1,573 s each on 16 vCPUs (AMD EPYC).", "rev-vdW-DF2 test for spin in VASP, 4 runs (42 atoms): 276 to 476 s each on 16 vCPUs (AMD EPYC, Intel Xeon)."]}